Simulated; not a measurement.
{"step": "cyclo[CH(Si)CHCHCHCH]* → (Cp)* + Si*", "abbreviations": {"Cp": "cyclopentadienyl, C5H5"}, "face": "C54-TiSi₂(111)", "about": "Part of a network of reactions for the thermal atomic layer deposition of TiSi2 on itself. The slab was cut from the crystal at rev-vdW-DF2's lattice (a = 4.805, b = 8.267, c = 8.541 Å), and is 6.9 Å thick, with its lowest 42% of atoms held and Si outermost. In rev-vdW-DF2 it had the lowest surface energy of 26 endings of 9 low-index faces that aren't polar, each in its smallest cell, at chemical potentials midway between those of the film's equilibria with its two neighbouring solids. In rev-vdW-DF2's tests of this slab with Cl, CO and an adatom, a finer k-mesh than the energies' moved an energy of adsorption by up to 0.01 eV (1.1%), a wider cell (where the site was the same) by 0.006 eV (0.5%), and more held layers by 0.04 eV (3.5%), where the percentages are of those energies' mean size. The film is taken to be this form of the crystal, though it may grow in another, or be amorphous.", "method": "Plane-wave PAW DFT in our DFT code. rev-vdW-DF2 made the structures and vibrations, from starts that learned potentials proposed, and r²SCAN+rVV10, optB88-vdW and RPBE are single points on those structures. optB88-vdW is close kin to rev-vdW-DF2, so their agreement shows little, and RPBE has no dispersion, so it binds large fragments too weakly. A star marks what is adsorbed. Each fragment is alone in its cell on a clean face, where a film that grows is crowded and rough. Energies are electronic, with no zero-point energy unless they say so. The slab is Ti24Si48, with its lowest 30 atoms held, in a cell of 1.36 nm² by 25 Å, with a dipole correction. Its k-mesh is 2×2 shifted for structures and 3×3 for energies, which are extrapolated from a Gaussian smearing of 0.2 eV. Each energy had a search for lower electronic states. rev-vdW-DF2's also tested for a magnet, and the other methods have spin only where it found one. Wavenumbers are with the slab held still, so by the reduced mass the stretch of a bond to one of its atoms is too low, by up to about half where that atom is much the lighter. Reactants and products are each at their lowest found, and apart, from runs that aren't among those timed here. Atoms count as bonded within 1.22 times the sum of their covalent radii plus 0.1 Å, and hollows of different stacking aren't told apart.", "search": "The learned potential PET-MAD began 18 scans and 40 guesses with the bonds half made, and refined the lowest, which it also tried at 24 other places. Another learned potential climbed from 32 copies of the lowest tops. DFT tried 4 of the lowest paths, and a lower one may exist. Moves between sites and conformers are taken to be faster than the step. One calculator jumped between all these structures, which is the likely cause of any warning on its trajectory's energy.", "known_errors": ["Against 15 barriers of small molecules on Ru, Rh, Ir and NiAl, derived from measurements (three are those of functionals that match molecular beams, one of them RPBE), the mean absolute error was 0.41 eV (46% of the mean size) in rev-vdW-DF2, 0.50 (55%) in r²SCAN+rVV10, 0.35 (39%) in optB88-vdW and 0.16 (18%) in RPBE. On average rev-vdW-DF2 put the 7 from the gas 0.56 eV (77%) too low, the 5 splittings on the surface 0.29 eV (31%) too low and the 3 recombinations 0.28 eV (22%) too high. In rev-vdW-DF2, 29 differences between them of over 0.2 eV (0.87 on average) were 58% off, and 86% had the right sign. So rev-vdW-DF2 missed our pass mark (0.2 eV and 25%, with differences under 50% off and 85% right in sign). RPBE met it. Trends between faces are barely tested. No measured case had a halogen, a precursor or a large ligand, or was on Mo or a silicide.", "A random 162 steps were searched again on PET-MAD alone, about three times as hard and from another seed. In rev-vdW-DF2 its top was over 0.1 eV lower (about 14% of a typical barrier) in 24, and that much higher in 11. Only 10 of the lower ones were converged saddles that lead to the products, and those were at most 0.5 eV lower.", "As a test of the program alone, VASP made r²SCAN+rVV10 single points on the same structures for 1099 steps of smaller fragments without spin. Its barriers differed from our DFT code's by a mean 0.004 eV (0.6% of their mean size), and by at most 0.03."], "outcome": "The top is a saddle that was converged on DFT's forces, with a negative curvature along its mode. DFT relaxations from its two sides gave the structures before and after it. Those could stop at 0.05 eV/Å, so either may be a shelf and no true minimum.", "top_above_the_reactants_eV": {"rev-vdW-DF2": 0.3, "r²SCAN+rVV10": 0.29, "optB88-vdW": 0.23, "RPBE": 0.03, "range": "0.27 eV, 127% of their mean size (0.07 eV without RPBE)"}, "reaction_energy_eV": {"rev-vdW-DF2": -0.16, "r²SCAN+rVV10": -0.22, "optB88-vdW": -0.32, "RPBE": -0.31, "range": "0.16 eV, 63% of their mean size (0.16 eV without RPBE)", "signs": "agree"}, "rates": {"about": "By transition-state theory, at kT/h over the highest in free energy of the top and the two sides, with no tunnelling, diffusion or count of equivalent paths. Where two fragments meet, a constant is per site, and is to be multiplied by both coverages. The adsorbate's atoms vibrate harmonically on a rigid slab, with imaginary modes and those under 50 cm⁻¹ raised to that, which understates the entropy of what is loosely bound.", "°C": [200, 300, 400], "forward": {"rev-vdW-DF2_zero_point_change_to_the_top_eV": -0.03, "rev-vdW-DF2_prefactor_over_the_top_at_300_°C_per_s": "9.2e+13", "log10_rate_constant_per_s": {"rev-vdW-DF2": [11.0, 11.6, 12.0], "r²SCAN+rVV10": [11.1, 11.7, 12.1], "optB88-vdW": [11.7, 12.2, 12.5], "RPBE": [13.0, 13.1, 13.1], "range": [2.0, 1.5, 1.1], "range_without_RPBE": [0.7, 0.6, 0.5]}}, "backward": {"rev-vdW-DF2_zero_point_change_to_the_top_eV": -0.06, "rev-vdW-DF2_prefactor_over_the_top_at_300_°C_per_s": "1.0e+13", "log10_rate_constant_per_s": {"rev-vdW-DF2": [8.6, 9.4, 10.0], "r²SCAN+rVV10": [8.2, 9.1, 9.7], "optB88-vdW": [7.7, 8.7, 9.4], "RPBE": [9.1, 9.6, 10.0], "range": [1.4, 0.9, 0.6], "range_without_RPBE": [0.9, 0.7, 0.6]}}}, "in_rev-vdW-DF2": {"apart": {"cyclo[CH(Si)CHCHCHCH]*": "Si to 3 Si and 2 Ti; C to 1 Si (×2)", "(Cp)*": "C to 1 Ti (×5)", "Si*": "Si to 3 Si and 2 Ti"}, "along_the_path": {"before": {"eV_against_the_top_on_the_structures_mesh": -0.16, "parting_Si1–C2_Å": 1.99, "bonded": "Si to 3 Si and 1 Ti"}, "top": {"eV_against_the_top_on_the_structures_mesh": 0.0, "parting_Si1–C2_Å": 2.4, "bonded": "Si to 3 Si and 2 Ti; C to 1 Si"}, "after": {"eV_against_the_top_on_the_structures_mesh": -0.03, "parting_Si1–C2_Å": 2.99, "bonded": "Si to 3 Si and 2 Ti; C to 1 Si"}}, "at_the_top": {"bonds_to_the_slab_Å": {"Si1–Si(s)": [2.35, 2.4, 2.45], "Si1–Ti(s)": [2.65, 3.17], "C8–Si(s)": [2.15]}, "own_bonds_Å": {"Si1–C2": 2.4, "C2–C4": 1.46, "C4–C6": 1.37, "C6–C8": 1.47, "C2–C10": 1.41, "C8–C10": 1.44}, "bader_charge_e": -0.45, "bader_charges_e": {"Si1": -0.04, "C2": -0.18, "C4": -0.05, "C6": -0.05, "C8": -0.35, "C10": -0.04}, "work_function_eV": {"clean": 4.68, "with_it": 4.41}, "d_band_centre_of_the_bonded_atoms_when_clean_eV": 1.08, "largest_move_of_a_slab_atom_Å": 0.8, "wavenumbers_cm-1": "65i 49 74 131 146 187 220 261 312 554 576 710 759 770 806 816 876 885 955 990 1029 1049 1095 1232 1301 1349 1384 1489 3040 3093 3117 3126 3135", "structure_Å": "Si1 0.00 0.00 0.98; C2 -0.93 -0.94 2.99; H3 0.04 -0.90 3.47; C4 -1.99 0.04 3.16; H5 -1.85 1.06 3.53; C6 -3.17 -0.51 2.75; H7 -4.15 -0.02 2.72; C8 -2.91 -1.88 2.27; H9 -3.65 -2.68 2.39; C10 -1.52 -2.13 2.51; H11 -1.01 -3.07 2.33; Ti(s) 1.25 0.84 -1.81; Ti(s) -1.77 0.09 -0.99; Si(s) 0.12 -1.53 -0.80; Si(s) -0.43 2.21 0.14; Si(s) 2.18 -0.88 0.30; Si(s) -3.24 -1.68 0.15"}}, "notes_on_the_results": {"doubts": ["(Cp)* moves an atom of the slab by 1.39 Å, so it doesn't simply lie on the face as that was cut.", "Si* moves an atom of the slab by 0.77 Å, so it doesn't simply lie on the face as that was cut.", "The top moves an atom of the slab by 0.8 Å, so it doesn't simply lie on the face as that was cut."]}, "run_times": ["a search for a fragment's poses with the learned potential PET-MAD (83 atoms): 717 s on 16 vCPUs (AMD EPYC).", "a search for a step's saddles with the learned potential PET-MAD (83 atoms): 1,689 s on 16 vCPUs (AMD EPYC).", "rev-vdW-DF2 search for a saddle and its ends in our DFT code, with the learned potential PET-MAD choosing the steps, 2 runs (83 atoms): 272 to 521 s each on 16 vCPUs (AMD EPYC).", "rev-vdW-DF2 relaxation of a slab in our DFT code (72 atoms): 25 s on 16 vCPUs (AMD EPYC).", "rev-vdW-DF2 single point on a slab in our DFT code, with a search for lower electronic states, 3 runs (72 to 83 atoms): 14 to 272 s each on 16 vCPUs (AMD EPYC).", "r²SCAN+rVV10 single point on a slab in our DFT code, with a search for lower electronic states, 2 runs (72 to 83 atoms): 85 to 111 s each on 16 vCPUs (AMD EPYC).", "optB88-vdW single point on a slab in our DFT code, with a search for lower electronic states, 2 runs (72 to 83 atoms): 27 to 54 s each on 16 vCPUs (AMD EPYC).", "RPBE single point on a slab in our DFT code, with a search for lower electronic states, 2 runs (72 to 83 atoms): 19 to 32 s each on 16 vCPUs (AMD EPYC).", "searches for saddles and their ends with a learned potential, and not DFT (83 atoms): 27 s on one shared H100.", "rev-vdW-DF2 force constants of an adsorbate by finite differences in our DFT code, 2 runs (83 atoms): 319 to 421 s each on 16 vCPUs (AMD EPYC)."]}